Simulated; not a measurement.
{"formula": "Tl2CuPaSe4", "space_group": "P2/m", "property": "band gap", "method": {"name": "HSE06, without phonons or spin–orbit coupling, but for the values that name the coupling", "program": "dft", "known_error": "In our three tests on gaps that end in an empty f level, HSE06 without spin–orbit coupling lay 0 to 1.1 eV above the measured optical gap."}, "notes": ["HSE06's band edges were sought on its k-mesh, at points where the ground state's bands lie at or near their edges, and where its own levels pointed to a narrower gap. So a place that symmetry doesn't fix is usually taken from those bands, and is only rough.", "The change that spin–orbit coupling makes to the gap is from HSE06 made self-consistent with it.", "Coordinates of k are in the reciprocal axes of the conventional cell.", "The remaining notes are on the crystal's structure and ground state.", "Few compounds of Pa have been made, so a missing competing phase is likelier than usual."], "caution": "Some of these results are doubtful; see the notes after them.", "values": {"band_gap_eV": 0.83, "gap_type": "indirect, but nearly direct", "valence_top_at": "zone-boundary point k = (0.5, 0.5, −0.5)", "conduction_bottom_at": "near k = (0.5, 0.42, −0.5)", "least_direct_gap_eV": 0.85, "least_direct_gap_at": "zone-boundary point k = (0.5, 0.5, −0.5)", "band_gap_with_spin_orbit_eV": 0.69, "gap_type_with_spin_orbit": "direct, or nearly so", "least_direct_gap_with_spin_orbit_eV": 0.69}, "structure": {"cell": {"a": 6.371, "b": 4.196, "c": 8.175, "beta": 107.08}, "sites": [["Tl", "1a", 0, 0, 0], ["Tl", "1e", 0.5, 0.5, 0], ["Cu", "1f", 0, 0.5, 0.5], ["Pa", "1g", 0.5, 0, 0.5], ["Se", "2m", 0.242, 0, 0.7061], ["Se", "2n", 0.2457, 0.5, 0.3057]], "relaxed_in": "r²SCAN+rVV10", "starting_structure": "a calculated one from the Alexandria database"}, "ground_state": {"method": "r²SCAN+rVV10", "program": "dft", "energy_above_hull_meV_per_atom": 72, "band_gap_eV": 0.16, "band_gap_with_spin_orbit_eV": 0.0, "magnetic_order": "none"}, "notes_on_the_results": {"notes": ["At their nearest, the two edges' k-points lie 0.12 Å⁻¹ apart.", "In so narrow a gap the coupling may have inverted the bands, which this calculation doesn't check.", "The remaining notes are on the crystal's structure and ground state.", "Spin–orbit coupling takes the ground state's density of states at the Fermi level from 0.00 to 0.07 per eV per atom."]}, "run_times": {"this_property": ["HSE06 single point with band energies, 6 runs (8 atoms): from 78 s (36 k-points, bands at 5 k-points) to 2.8 min (80 k-points, bands at 5 k-points) on 16 vCPUs (Intel Xeon), summing to 11 min.", "HSE06 single point, 3 runs (8 atoms): from 35 s (45 k-points) to 71 s (80 k-points) on 16 vCPUs, summing to 2.5 min.", "HSE06+SOC single point with band energies, 2 runs (8 atoms, 45 k-points): 7.1 min (bands at 2 k-points) and 28 min (bands at 7 k-points) on 16 vCPUs (Intel Xeon).", "Together these used 13 vCPU-hours."]}}